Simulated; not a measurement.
{"formula": "La2OBr3", "space_group": "C2/m", "property": "orbital make-up of the electronic states", "method": {"name": "r²SCAN+rVV10, with Löwdin's projections of the states", "program": "our DFT code", "known_error": "In our tests on 61 crystals, our DFT code and VASP agreed within 0.05 eV on a centre and 1 point on a share nine times in ten, but another choice of orbitals often changes a share by 10 to 60% of itself, and typically moves a centre by 0.1 eV, or by 0.3 for an early metal's d and 0.7 for a metal's p."}, "notes": ["Our DFT code projects the states on free atoms' orbitals, made orthogonal by Löwdin's method, and our own script averages over energy, so counts and shares are approximate.", "A shell's centre is the mean energy of the middle 80% of its filled states, over all its element's atoms, and its marks are the means around their 10% and 90% points. Its count includes its share of the bonds, so a formally empty shell has one too.", "What a shell has below the lowest energy that is counted, as in the 2s bands of N, O and F, is left out, so its count can be short.", "Energies are from the valence-band top, and states are counted down to −12 eV. A shell may have gaps between its marks, so its centre is a mean and needn't be a level. Weight in a distant band can pull a mark far out, and the centre too.", "The shares of the highest filled and the lowest empty state are means over any states that are degenerate with them. Those within 0.3 eV can differ, since a flatter band nearby can outweigh that state.", "The rest of the states lies in shells that aren't named, such as most elements' outer s, or in no orbital, as between the atoms. Most metals' empty p shells aren't projected on, so their neighbours' counts and shares take in part of that weight.", "The d shell of La is wide enough to take in part of the neighbours' states, so its weight in the filled states can be too high.", "The f shell of La is empty in the free atom, so its count is mixed in from other states, and its weight in the filled states depends much on the projection.", "r²SCAN puts the empty f levels of La too low, so their share of the lowest empty states can be too high.", "These states are calculated without spin–orbit coupling, which would split Br 4p.", "The remaining notes are on the crystal's structure and ground state.", "The gap of a halide in r²SCAN+rVV10 is typically 25 to 35% too narrow, by our tests."], "caution": "The crystal's structure or ground state is in some doubt; see the notes after the results.", "structure": {"cell": {"a": 16.632, "b": 4.18, "c": 10.998, "beta": 118.24}, "sites": [["La", "4i", 0.0849, 0, 0.4506], ["La", "4i", 0.3684, 0, 0.2148], ["O", "4i", 0.0799, 0, 0.6675], ["Br", "4i", 0.1591, 0, 0.0139], ["Br", "4i", 0.2659, 0, 0.3811], ["Br", "4i", 0.4477, 0, 0.7742]], "relaxed_in": "r²SCAN+rVV10", "starting_structure": "a calculated one from the Open Quantum Materials Database"}, "values": {"filled_shells": {"La 5d": {"electrons_per_atom": 1.5, "centre_eV": -4.11, "lower_mark_eV": -5.8, "upper_mark_eV": -0.1}, "La 4f": {"electrons_per_atom": 0.2, "centre_eV": -3.5, "lower_mark_eV": -5.4, "upper_mark_eV": -0.1}, "O 2p": {"electrons_per_atom": 4.7, "centre_eV": -4.93, "lower_mark_eV": -5.7, "upper_mark_eV": -4.1}, "Br 4p": {"electrons_per_atom": 5.3, "centre_eV": -4.54, "lower_mark_eV": -5.8, "upper_mark_eV": -3.6}}, "shares_within_0.3_eV_of_the_valence_band_top_percent": {"La 5d": 67, "La 4f": 11, "Br 4p": 6, "O 2p": 4, "the rest": 12}, "shares_within_0.3_eV_of_the_conduction_band_bottom_percent": {"La 5d": 50, "La 4f": 40, "Br 4p": 4, "O 2p": 1, "the rest": 5}, "shares_of_the_highest_filled_state_percent": {"La 5d": 72, "La 4f": 11, "O 2p": 6, "Br 4p": 3, "the rest": 7}, "shares_of_the_lowest_empty_state_percent": {"La 5d": 64, "La 4f": 17, "Br 4p": 11, "O 2p": 1, "the rest": 7}}, "ground_state": {"method": "r²SCAN+rVV10", "program": "our DFT code", "energy_above_hull_meV_per_atom": 25, "magnetic_order": "none"}, "notes_on_the_results": {"notes": ["The remaining notes are on the crystal's structure and ground state.", "The crystal's strongest bonds, judged by their lengths, formed layers before its relaxation, and now form a three-dimensional network."]}, "run_times": {"this_property": ["Our DFT code, r²SCAN+rVV10 single point with density of states (12 atoms, 7×7×7 k-mesh, 14×14×14 k-mesh for the density of states): 4.5 min on 16 vCPUs (Intel Xeon)."]}}